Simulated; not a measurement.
{"formula": "Pb3Zn3(TeO6)(PO4)2", "space_group": "P321", "property": "Pockels effect", "method": {"name": "r²SCAN perturbation theory for χ⁽²⁾, the Raman tensors, the Born charges and the vibrations at Γ, in a clamped cell at 0 K and at low optical frequency", "program": "The DFT code, with our own scripts for combining those by Veithen, Gonze and Ghosez's formula", "known_error": "In our tests on ten bulk crystals with gaps over 1.5 eV in r²SCAN, a main entry was typically 16% from the measured one and 0.6 to 1.3 times it, but three or four times off against films of AlN and GaN, and other entries were rougher."}, "notes": ["r is in Voigt's notation, with x along a and z along c. Symmetry gives the entries that aren't listed, and all change sign in the inverted crystal.", "Each largest value is over all polarisations of the light and directions of the field. The field's sense, which isn't given, is the one that makes r positive, and its parts' signs follow that.", "A field E changes the refractive index n by −n³rE/2.", "r²SCAN can make the gap of an oxide of Zn far too narrow and the electrons' response too large, as in our tests it made ZnO's d₃₃ three times what Zu et al. (arXiv:2304.14532) measured.", "The values leave out spin–orbit coupling.", "The remaining notes are on the crystal's structure and ground state.", "The gap in r²SCAN is typically 20 to 30% too narrow, by our tests.", "With spin–orbit coupling a gap in r²SCAN is usually too narrow, so it needn't be nearer the real one than the gap without."], "values": {"largest_r_pm_per_V": 8.66, "largest_n3r_pm_per_V": 62.5, "largest_n3r_over_the_permittivity_along_the_field_pm_per_V": 2.84, "of_the_largest_r": {"light_polarised": "at θ = 85° from z and φ = 30° from x", "field": "along b", "electrons_part_pm_per_V": 1.12, "ions_part_pm_per_V": 7.54, "clamped_permittivity_along_the_field": 22.0, "vibrations_that_give_most": [{"frequency_cm-1": 43, "part_pm_per_V": 5.48, "kinetic_energy": "78% on Pb and 13% on O"}, {"frequency_cm-1": 140, "part_pm_per_V": 1.15, "kinetic_energy": "53% on O, 27% on Zn and 11% on Te"}]}, "r_pm_per_V": {"r11": 8.59, "r41": 0.76}, "electrons_parts_pm_per_V": {"r11": 1.13, "r41": 0.0}, "ions_parts_pm_per_V": {"r11": 7.47, "r41": 0.76}, "refractive_indices_for_light_polarised": {"across c": 1.932, "along c": 1.913}}, "measured": ["Measured on Pb3Zn3TeO6(PO4)2 (kuksite, Cmmm): refractive index 1.971 (at 589 nm, least principal value).", "Measured on Pb3Zn3TeO6(PO4)2 (kuksite, Cmmm): refractive index 1.981 (at 589 nm, greatest principal value)."], "structure": {"cell": {"a": 8.402, "c": 5.195}, "sites": [["Pb", "3e", 0.4063, 0, 0], ["Zn", "3f", 0.7506, 0, 0.5], ["P", "2d", "1/3", "2/3", 0.4526], ["Te", "1a", 0, 0, 0], ["O", "2d", "1/3", "2/3", 0.7458], ["O", "6g", 0.0923, 0.2165, 0.7883], ["O", "6g", 0.2007, 0.7269, 0.3382]], "relaxed_in": "r²SCAN", "starting_structure": "a measured one from the Crystallography Open Database"}, "ground_state": {"method": "r²SCAN", "program": "dft", "energy_above_hull_meV_per_atom": 0, "magnetic_order": "none"}, "notes_on_the_results": {"notes": ["The electrons' response keeps r²SCAN's own gap, which is about 4.1 eV on its k-mesh, though a mesh can miss the band edges. The cell is clamped, as above its acoustic resonances, so the part that a piezoelectric strain adds is left out.", "The product n³r is largest for about the same light and field as r.", "The ratio of n³r to the clamped permittivity along the field is largest for about the same light and field as r."]}, "run_times": {"this_property": ["r²SCAN DFPT Raman tensors and χ⁽²⁾ with their ground state (23 atoms, 12 k-points, 36-point k-mesh for the density and further k-points of its own for the field's response): 1.8 min on 16 vCPUs (AMD EPYC).", "r²SCAN DFPT Γ-point phonons, permittivity and Born charges with their ground state (23 atoms, 36 k-points, further k-points of its own for the field's response): 66 s on 16 vCPUs (AMD EPYC).", "Together these used 47 vCPU-minutes."]}}